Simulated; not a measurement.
{"series": "Fluorite oxides with 4 Bi on cation sites and 2 anion vacancies, in a cell of 32 formula units, stress-free", "what_changes": "the host", "about": "These values are gathered from the members' own records, and the series may have further members that aren't given here. A pair of members is compared in the methods that have both. The methods disagree on it if two put it in opposite orders, each by more than any stated margin, and it's otherwise too close to tell if one is within that margin. Signs are counted likewise. A percentage is null where the mean size is within the margin. Agreement between methods doesn't show that they're right.", "quantities": [{"quantity": "the monoclinic (P2₁/c) phase's energy over the polar phase's, in meV per formula unit", "methods_and_checks": ["DFT, from structures that the learned potential PET-MAD proposed. Each semilocal functional has its own relaxations, and any other method is a single point on those of r²SCAN+rVV10. The nearest checks against measurements follow, for r²SCAN+rVV10. The tetragonal phase's energy over the monoclinic's at 0 K, against the heats of that change in hot HfO2 and ZrO2: 28% too high on 2 values (mark 30%); the change is 98% off. This missed our marks. Whether the dopants with which one lab found a high remanent polarisation (Y, La, Sr, Ba, Nd, Sm and Er) favour polar over monoclinic HfO2, at 6.25%, more than those with a low one (Al, Ga, In, Mg, Co and Ni): 42 of 42 pairs go the right way. This met our marks. The order within either group wasn't tested. Which way HfO2's phases move with more Y, Sr, Ba, Mg or Ce, against experiment: 5 of 6 go the right way. This met our marks. The wrong one is Mg's."], "members": [{"member": "Hf0.5Zr0.5O2", "r²SCAN": -24.2, "PBEsol": -22.9, "LDA": -8.8, "HSE06": -39.5}, {"member": "HfO2", "r²SCAN": -28.1, "PBEsol": -26.3, "LDA": -13.3, "HSE06": -42.2}, {"member": "ZrO2", "note": "Its own record lists a doubt. The cell that is listed as the monoclinic phase is strongly distorted, and lies 26% of the way to the tetragonal phase.", "r²SCAN": -20.5, "PBEsol": -21.0, "HSE06": -36.9}]}, {"quantity": "the tetragonal (P4₂/nmc) phase's energy over the polar phase's, in meV per formula unit", "methods_and_checks": ["DFT, from structures that the learned potential PET-MAD proposed. Each semilocal functional has its own relaxations, and any other method is a single point on those of r²SCAN+rVV10. The nearest checks against measurements follow, for r²SCAN+rVV10. The tetragonal phase's energy over the monoclinic's at 0 K, against the heats of that change in hot HfO2 and ZrO2: 28% too high on 2 values (mark 30%); the change is 98% off. This missed our marks. Whether the dopants with which one lab found a high remanent polarisation (Y, La, Sr, Ba, Nd, Sm and Er) favour polar over monoclinic HfO2, at 6.25%, more than those with a low one (Al, Ga, In, Mg, Co and Ni): 42 of 42 pairs go the right way. This met our marks. The order within either group wasn't tested. Which way HfO2's phases move with more Y, Sr, Ba, Mg or Ce, against experiment: 5 of 6 go the right way. This met our marks. The wrong one is Mg's."], "members": [{"member": "Hf0.5Zr0.5O2", "note": "Its own record lists a doubt. The cell that is listed as tetragonal is so only on average. It has distorted with the cell's own period, and only 57% of the Hf and Zr that could have eight bonds keep them. An undistorted tetragonal phase would lie higher.", "r²SCAN": -6.0, "PBEsol": -12.2, "LDA": -24.6, "HSE06": -5.8}, {"member": "HfO2", "note": "Its own record lists a doubt. The cell that is listed as tetragonal is so only on average. It has distorted with the cell's own period, and only 43% of the Hf and Zr that could have eight bonds keep them. An undistorted tetragonal phase would lie higher.", "r²SCAN": 5.5, "PBEsol": -2.7, "LDA": -13.1, "HSE06": 2.6}, {"member": "ZrO2", "r²SCAN": -17.1, "PBEsol": -24.2, "LDA": -41.6, "HSE06": -16.2}]}, {"quantity": "the polar phase's gap, in eV", "methods_and_checks": ["DFT, from structures that the learned potential PET-MAD proposed. Each semilocal functional has its own relaxations, and any other method is a single point on those of r²SCAN+rVV10. The gap counts a defect's level. The nearest checks against measurements follow. The HSE06 gap, against a film of Hf0.5Zr0.5O2: 6% too high on 1 value (mark 10%). This met our marks."], "members": [{"member": "Hf0.5Zr0.5O2", "r²SCAN+rVV10": 2.9, "r²SCAN": 3.01, "PBEsol": 2.52, "LDA": 2.44, "HSE06": 3.65}, {"member": "HfO2", "r²SCAN+rVV10": 2.93, "r²SCAN": 3.03, "PBEsol": 2.55, "LDA": 2.46, "HSE06": 3.68}, {"member": "ZrO2", "r²SCAN+rVV10": 2.85, "r²SCAN": 2.95, "PBEsol": 2.47, "LDA": 2.38, "HSE06": 3.59}], "agreement": {"margin": 0.03, "all methods": {"on_each_member's_sign": {"agree": 3, "disagree": 0}, "on_each_pair's_order": {"agree": 2, "disagree": 0, "too_close_to_tell": 1}}, "r²SCAN against r²SCAN+rVV10": {"on_each_member's_sign": {"agree": 3, "disagree": 0}, "on_each_pair's_order": {"agree": 2, "disagree": 0, "too_close_to_tell": 1}, "mean_difference": 0.103, "mean_absolute_difference_as_percent_of_the_mean_size": 3.6, "mean_absolute_difference_in_changes_between_members_as_percent_of_their_mean_size": 12.5}, "PBEsol against r²SCAN+rVV10": {"on_each_member's_sign": {"agree": 3, "disagree": 0}, "on_each_pair's_order": {"agree": 2, "disagree": 0, "too_close_to_tell": 1}, "mean_difference": -0.38, "mean_absolute_difference_as_percent_of_the_mean_size": 13.1, "mean_absolute_difference_in_changes_between_members_as_percent_of_their_mean_size": 0.0}, "LDA against r²SCAN+rVV10": {"on_each_member's_sign": {"agree": 3, "disagree": 0}, "on_each_pair's_order": {"agree": 2, "disagree": 0, "too_close_to_tell": 1}, "mean_difference": -0.467, "mean_absolute_difference_as_percent_of_the_mean_size": 16.1, "mean_absolute_difference_in_changes_between_members_as_percent_of_their_mean_size": 12.5}, "HSE06 against r²SCAN+rVV10": {"on_each_member's_sign": {"agree": 3, "disagree": 0}, "on_each_pair's_order": {"agree": 2, "disagree": 0, "too_close_to_tell": 1}, "mean_difference": 0.747, "mean_absolute_difference_as_percent_of_the_mean_size": 25.8, "mean_absolute_difference_in_changes_between_members_as_percent_of_their_mean_size": 12.5}}}, {"quantity": "the barrier to uniform reversal by the tetragonal structure, in meV per formula unit", "methods_and_checks": ["DFT, from structures that the learned potential PET-MAD proposed. Each semilocal functional has its own relaxations, and any other method is a single point on those of r²SCAN+rVV10. A barrier is its top over the starting state, so it leaves out the larger climb from any lower structure on the way. Barriers have no measured values. The nearest checks against measurements follow, for r²SCAN+rVV10. The steepest slope of a uniform reversal's energy against its polarisation, on the route where it's least, against the coercive fields along c of (111) HfO2 films with Ce, Y or Zr: 7.7 times as large on 5 values (mark 50%). This missed our marks. Films switch by nuclei and moving walls."], "members": [{"member": "Hf0.5Zr0.5O2", "r²SCAN+rVV10": 54.0, "r²SCAN": 55.4, "PBEsol": 48.9, "LDA": 44.1, "HSE06": 53.6}, {"member": "HfO2", "r²SCAN+rVV10": 70.6, "r²SCAN": 72.3, "PBEsol": 62.9, "LDA": 58.9, "HSE06": 68.3}, {"member": "ZrO2", "note": "No value, as the reversed state relaxed to a structure nearer to the tetragonal phase."}], "agreement": {"margin": 2.0, "all methods": {"on_each_member's_sign": {"agree": 2, "disagree": 0}, "on_each_pair's_order": {"agree": 1, "disagree": 0}}, "r²SCAN against r²SCAN+rVV10": {"on_each_member's_sign": {"agree": 2, "disagree": 0}, "on_each_pair's_order": {"agree": 1, "disagree": 0}, "mean_difference": 1.55, "mean_absolute_difference_as_percent_of_the_mean_size": 2.5, "mean_absolute_difference_in_changes_between_members_as_percent_of_their_mean_size": 1.8}, "PBEsol against r²SCAN+rVV10": {"on_each_member's_sign": {"agree": 2, "disagree": 0}, "on_each_pair's_order": {"agree": 1, "disagree": 0}, "mean_difference": -6.4, "mean_absolute_difference_as_percent_of_the_mean_size": 10.3, "mean_absolute_difference_in_changes_between_members_as_percent_of_their_mean_size": 15.7}, "LDA against r²SCAN+rVV10": {"on_each_member's_sign": {"agree": 2, "disagree": 0}, "on_each_pair's_order": {"agree": 1, "disagree": 0}, "mean_difference": -10.8, "mean_absolute_difference_as_percent_of_the_mean_size": 17.3, "mean_absolute_difference_in_changes_between_members_as_percent_of_their_mean_size": 10.8}, "HSE06 against r²SCAN+rVV10": {"on_each_member's_sign": {"agree": 2, "disagree": 0}, "on_each_pair's_order": {"agree": 1, "disagree": 0}, "mean_difference": -1.35, "mean_absolute_difference_as_percent_of_the_mean_size": 2.2, "mean_absolute_difference_in_changes_between_members_as_percent_of_their_mean_size": 11.4}}}, {"quantity": "the barrier to uniform reversal across the cation planes, in meV per formula unit", "methods_and_checks": ["DFT, from structures that the learned potential PET-MAD proposed. Each semilocal functional has its own relaxations, and any other method is a single point on those of r²SCAN+rVV10. A barrier is its top over the starting state, so it leaves out the larger climb from any lower structure on the way. Barriers have no measured values. The nearest checks against measurements follow, for r²SCAN+rVV10. The steepest slope of a uniform reversal's energy against its polarisation, on the route where it's least, against the coercive fields along c of (111) HfO2 films with Ce, Y or Zr: 7.7 times as large on 5 values (mark 50%). This missed our marks. Films switch by nuclei and moving walls."], "members": [{"member": "Hf0.5Zr0.5O2", "r²SCAN+rVV10": 160.3, "r²SCAN": 175.5, "PBEsol": 158.4, "LDA": 151.3, "HSE06": 195.0}, {"member": "HfO2", "r²SCAN+rVV10": 176.3, "r²SCAN": 192.0, "PBEsol": 172.3, "LDA": 164.8, "HSE06": 209.3}, {"member": "ZrO2", "r²SCAN+rVV10": 145.9, "r²SCAN": 160.9, "PBEsol": 145.0, "LDA": 138.0, "HSE06": 182.4}], "agreement": {"margin": 2.0, "all methods": {"on_each_member's_sign": {"agree": 3, "disagree": 0}, "on_each_pair's_order": {"agree": 3, "disagree": 0}}, "r²SCAN against r²SCAN+rVV10": {"on_each_member's_sign": {"agree": 3, "disagree": 0}, "on_each_pair's_order": {"agree": 3, "disagree": 0}, "mean_difference": 15.3, "mean_absolute_difference_as_percent_of_the_mean_size": 9.5, "mean_absolute_difference_in_changes_between_members_as_percent_of_their_mean_size": 2.3}, "PBEsol against r²SCAN+rVV10": {"on_each_member's_sign": {"agree": 3, "disagree": 0}, "on_each_pair's_order": {"agree": 3, "disagree": 0}, "mean_difference": -2.27, "mean_absolute_difference_as_percent_of_the_mean_size": 1.4, "mean_absolute_difference_in_changes_between_members_as_percent_of_their_mean_size": 10.2}, "LDA against r²SCAN+rVV10": {"on_each_member's_sign": {"agree": 3, "disagree": 0}, "on_each_pair's_order": {"agree": 3, "disagree": 0}, "mean_difference": -9.47, "mean_absolute_difference_as_percent_of_the_mean_size": 5.9, "mean_absolute_difference_in_changes_between_members_as_percent_of_their_mean_size": 11.8}, "HSE06 against r²SCAN+rVV10": {"on_each_member's_sign": {"agree": 3, "disagree": 0}, "on_each_pair's_order": {"agree": 3, "disagree": 0}, "mean_difference": 34.7, "mean_absolute_difference_as_percent_of_the_mean_size": 21.6, "mean_absolute_difference_in_changes_between_members_as_percent_of_their_mean_size": 11.5}}}, {"quantity": "the barrier on the lowest free path found, in meV per formula unit", "methods_and_checks": ["DFT, from structures that the learned potential PET-MAD proposed. Each semilocal functional has its own relaxations, and any other method is a single point on those of r²SCAN+rVV10. A barrier is its top over the starting state, so it leaves out the larger climb from any lower structure on the way. On a free path the rows of atoms needn't reverse in step, so its barrier depends on the cell's size. The main method is r²SCAN+rVV10. The other methods have only the saddle that is highest in the main one. Barriers have no measured values. The nearest checks against measurements follow, for r²SCAN+rVV10. The steepest slope of a uniform reversal's energy against its polarisation, on the route where it's least, against the coercive fields along c of (111) HfO2 films with Ce, Y or Zr: 7.7 times as large on 5 values (mark 50%). This missed our marks. Films switch by nuclei and moving walls."], "members": [{"member": "Hf0.5Zr0.5O2", "r²SCAN+rVV10": 26.1, "r²SCAN": 25.7, "PBEsol": 22.0, "LDA": 20.7, "HSE06": 24.3}, {"member": "HfO2", "r²SCAN+rVV10": 33.1, "r²SCAN": 32.3, "PBEsol": 27.2, "LDA": 26.4, "HSE06": 28.9}, {"member": "ZrO2", "note": "Not every route had a reversed state to search towards.", "r²SCAN+rVV10": 62.5, "r²SCAN": 68.2, "PBEsol": 59.4, "LDA": 56.6, "HSE06": 77.0}], "agreement": {"margin": 2.0, "all methods": {"on_each_member's_sign": {"agree": 3, "disagree": 0}, "on_each_pair's_order": {"agree": 3, "disagree": 0}}, "r²SCAN against r²SCAN+rVV10": {"on_each_member's_sign": {"agree": 3, "disagree": 0}, "on_each_pair's_order": {"agree": 3, "disagree": 0}, "mean_difference": 1.5, "mean_absolute_difference_as_percent_of_the_mean_size": 5.7, "mean_absolute_difference_in_changes_between_members_as_percent_of_their_mean_size": 17.9}, "PBEsol against r²SCAN+rVV10": {"on_each_member's_sign": {"agree": 3, "disagree": 0}, "on_each_pair's_order": {"agree": 3, "disagree": 0}, "mean_difference": -4.37, "mean_absolute_difference_as_percent_of_the_mean_size": 10.8, "mean_absolute_difference_in_changes_between_members_as_percent_of_their_mean_size": 7.7}, "LDA against r²SCAN+rVV10": {"on_each_member's_sign": {"agree": 3, "disagree": 0}, "on_each_pair's_order": {"agree": 3, "disagree": 0}, "mean_difference": -6.0, "mean_absolute_difference_as_percent_of_the_mean_size": 14.8, "mean_absolute_difference_in_changes_between_members_as_percent_of_their_mean_size": 3.6}, "HSE06 against r²SCAN+rVV10": {"on_each_member's_sign": {"agree": 3, "disagree": 0}, "on_each_pair's_order": {"agree": 3, "disagree": 0}, "mean_difference": 2.83, "mean_absolute_difference_as_percent_of_the_mean_size": 16.8, "mean_absolute_difference_in_changes_between_members_as_percent_of_their_mean_size": 51.4}}}, {"quantity": "the polarisation that reverses by the tetragonal structure, in μC/cm²", "methods_and_checks": ["DFT, from structures that the learned potential PET-MAD proposed. Each semilocal functional has its own relaxations, and any other method is a single point on those of r²SCAN+rVV10. The nearest checks against measurements follow, for r²SCAN+rVV10. The polarisation by the tetragonal route, against spontaneous ones inferred from Y-doped HfO2 films: 12% off on 3 values (mark 20%). This met our marks. That polarisation, against √3 times the remanent one of (111) HfO2 films with Ce, Y or Zr: 2.1 times as large on 5 values (mark 20%); the changes are 46% off; 2 of 2 go the right way. This missed our marks. A remanent value counts only the part of a film that is polar and switches."], "members": [{"member": "Hf0.5Zr0.5O2", "r²SCAN+rVV10": 40.3, "r²SCAN": 38.4, "PBEsol": 41.0, "LDA": 43.0}, {"member": "HfO2", "r²SCAN+rVV10": 40.6, "r²SCAN": 38.6, "PBEsol": 41.1, "LDA": 43.5}, {"member": "ZrO2", "note": "No value, as the reversed state relaxed to a structure nearer to the tetragonal phase."}], "agreement": {"margin": 0.3, "all methods": {"on_each_member's_sign": {"agree": 2, "disagree": 0}, "on_each_pair's_order": {"agree": 0, "disagree": 0, "too_close_to_tell": 1}}, "r²SCAN against r²SCAN+rVV10": {"on_each_member's_sign": {"agree": 2, "disagree": 0}, "on_each_pair's_order": {"agree": 0, "disagree": 0, "too_close_to_tell": 1}, "mean_difference": -1.95, "mean_absolute_difference_as_percent_of_the_mean_size": 4.8, "mean_absolute_difference_in_changes_between_members_as_percent_of_their_mean_size": 33.3}, "PBEsol against r²SCAN+rVV10": {"on_each_member's_sign": {"agree": 2, "disagree": 0}, "on_each_pair's_order": {"agree": 0, "disagree": 0, "too_close_to_tell": 1}, "mean_difference": 0.6, "mean_absolute_difference_as_percent_of_the_mean_size": 1.5, "mean_absolute_difference_in_changes_between_members_as_percent_of_their_mean_size": 66.7}, "LDA against r²SCAN+rVV10": {"on_each_member's_sign": {"agree": 2, "disagree": 0}, "on_each_pair's_order": {"agree": 0, "disagree": 0, "too_close_to_tell": 1}, "mean_difference": 2.8, "mean_absolute_difference_as_percent_of_the_mean_size": 6.9, "mean_absolute_difference_in_changes_between_members_as_percent_of_their_mean_size": 66.7}}}, {"quantity": "the polarisation that reverses across the cation planes, in μC/cm²", "methods_and_checks": ["DFT, from structures that the learned potential PET-MAD proposed. Each semilocal functional has its own relaxations, and any other method is a single point on those of r²SCAN+rVV10. The nearest checks against measurements follow, for r²SCAN+rVV10. The polarisation by the tetragonal route, against spontaneous ones inferred from Y-doped HfO2 films: 12% off on 3 values (mark 20%). This met our marks. That polarisation, against √3 times the remanent one of (111) HfO2 films with Ce, Y or Zr: 2.1 times as large on 5 values (mark 20%); the changes are 46% off; 2 of 2 go the right way. This missed our marks. A remanent value counts only the part of a film that is polar and switches."], "members": [{"member": "Hf0.5Zr0.5O2", "r²SCAN+rVV10": 70.6, "r²SCAN": 72.1, "PBEsol": 70.4, "LDA": 70.1}, {"member": "HfO2", "r²SCAN+rVV10": 71.8, "r²SCAN": 73.2, "PBEsol": 71.5, "LDA": 71.0}, {"member": "ZrO2", "r²SCAN+rVV10": 70.5, "r²SCAN": 72.0, "PBEsol": 70.2, "LDA": 70.0}], "agreement": {"margin": 0.3, "all methods": {"on_each_member's_sign": {"agree": 3, "disagree": 0}, "on_each_pair's_order": {"agree": 2, "disagree": 0, "too_close_to_tell": 1}}, "r²SCAN against r²SCAN+rVV10": {"on_each_member's_sign": {"agree": 3, "disagree": 0}, "on_each_pair's_order": {"agree": 2, "disagree": 0, "too_close_to_tell": 1}, "mean_difference": 1.47, "mean_absolute_difference_as_percent_of_the_mean_size": 2.1, "mean_absolute_difference_in_changes_between_members_as_percent_of_their_mean_size": 7.7}, "PBEsol against r²SCAN+rVV10": {"on_each_member's_sign": {"agree": 3, "disagree": 0}, "on_each_pair's_order": {"agree": 2, "disagree": 0, "too_close_to_tell": 1}, "mean_difference": -0.267, "mean_absolute_difference_as_percent_of_the_mean_size": 0.4, "mean_absolute_difference_in_changes_between_members_as_percent_of_their_mean_size": 7.7}, "LDA against r²SCAN+rVV10": {"on_each_member's_sign": {"agree": 3, "disagree": 0}, "on_each_pair's_order": {"agree": 2, "disagree": 0, "too_close_to_tell": 1}, "mean_difference": -0.6, "mean_absolute_difference_as_percent_of_the_mean_size": 0.8, "mean_absolute_difference_in_changes_between_members_as_percent_of_their_mean_size": 23.1}}}]}